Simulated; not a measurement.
{"material": "amorphous Ge₃₁Si₂₇B₂₃P₁₉ oxide", "nominal_atomic_percent": {"B": 7.72, "Ge": 10.4, "O": 66.44, "P": 6.38, "Si": 9.06}, "how_its_cells_were_made": "The learned potential PET-MAD-S 1.6 cooled 6 melts of about 99 atoms (starting temperature 3700 to 4500 K) at 100 to 120 K/ps, with its pressure corrected to DFT's, to 45% of their starting temperature, and then to 300 K in a few ps. VASP, in r²SCAN+rVV10 without spin, then relaxed each glass's atoms and volume at 0 K. Springs kept the hot anions from pairing. So fast a quench leaves more disorder than a real glass has, and the composition may really crystallise or unmix.", "caution": "Some of these results are doubtful; see the notes after them.", "cell": "Number 3 of 6. One cell's values scatter about the glass's.", "atoms_in_the_cell": {"B": 8, "Ge": 11, "O": 67, "P": 6, "Si": 9}, "structure": {"method": "A learned potential's quench, last relaxed in r²SCAN+rVV10 by our DFT code.", "cubic_cell_side_angstrom": 11.584, "positions_angstrom": {"B": [[0.27, 3.34, 1.5], [9.85, 10.55, 9.67], [10.87, 7.18, 1.35], [9.49, 10.79, 2.39], [11.31, 7.85, 7.46], [11.42, 9.67, 1.36], [11.2, 4.37, 3.82], [4.85, 1.5, 5.47]], "Ge": [[0.77, 9.75, 9.23], [8.55, 8.2, 4.85], [9.42, 2.41, 4.41], [5.15, 10.74, 6.74], [6.75, 3.55, 5.03], [2.41, 9.21, 0.13], [8.5, 1.08, 8.66], [8.02, 9.89, 7.56], [8.47, 4.14, 9.14], [2.14, 0.26, 7.31], [5.69, 8.63, 4.21]], "O": [[6.87, 3.85, 9.71], [4.23, 7.76, 3.59], [1.18, 0.95, 6.04], [5.27, 10.01, 5.16], [3.44, 10.67, 7.21], [0.81, 11.06, 8.12], [10.69, 10.74, 1.86], [3.38, 0.66, 10.3], [4.5, 5.5, 4.67], [0.11, 3.57, 2.83], [7.91, 3.97, 1.02], [5.22, 2.73, 5.02], [2.39, 7.48, 0.0], [7.89, 7.79, 7.86], [0.17, 10.45, 4.75], [3.97, 9.55, 0.81], [4.46, 5.73, 7.26], [3.7, 0.92, 4.96], [8.74, 2.34, 2.78], [8.07, 2.51, 5.53], [4.62, 2.65, 9.28], [9.26, 9.65, 8.83], [5.54, 0.85, 6.44], [6.84, 1.28, 9.1], [0.18, 5.97, 10.91], [6.29, 2.35, 2.27], [2.69, 1.75, 8.07], [0.86, 8.21, 3.64], [7.25, 7.99, 3.74], [10.31, 6.95, 7.83], [10.24, 3.93, 4.67], [8.4, 10.92, 2.92], [11.42, 8.27, 6.18], [6.04, 1.89, 11.46], [2.33, 2.97, 10.18], [1.15, 9.88, 1.14], [10.01, 8.51, 3.97], [8.86, 6.71, 5.8], [10.73, 8.49, 1.19], [8.46, 5.31, 7.8], [5.66, 9.63, 2.61], [8.5, 0.06, 7.27], [2.68, 6.01, 2.84], [9.42, 4.99, 10.29], [0.1, 5.63, 4.05], [1.38, 2.66, 1.08], [9.22, 2.69, 8.53], [9.42, 0.24, 9.91], [9.92, 6.27, 1.04], [1.49, 0.81, 3.51], [3.88, 1.75, 2.5], [0.58, 8.22, 8.44], [5.18, 0.1, 1.24], [5.71, 7.41, 5.76], [10.95, 3.81, 0.59], [6.54, 5.02, 5.97], [2.28, 9.72, 10.08], [8.39, 9.57, 5.88], [2.36, 4.94, 0.37], [10.57, 1.13, 4.52], [0.6, 6.63, 1.73], [11.02, 10.12, 10.31], [2.29, 6.74, 4.98], [6.27, 10.02, 7.86], [4.06, 3.01, 0.55], [7.24, 4.23, 3.47], [3.46, 10.82, 2.9]], "P": [[8.83, 6.74, 7.36], [5.3, 5.97, 6.1], [3.5, 6.51, 4.08], [3.28, 1.9, 9.52], [7.55, 3.26, 2.24], [4.6, 10.45, 1.91]], "Si": [[0.44, 0.45, 4.71], [2.56, 3.35, 0.19], [10.42, 5.17, 11.5], [6.1, 2.42, 9.97], [1.22, 6.63, 3.5], [11.41, 8.89, 4.69], [1.46, 6.23, 0.27], [5.06, 1.84, 1.24], [3.11, 0.77, 3.45]]}}, "density": {"method": "The volume that VASP's r²SCAN+rVV10 gave after the learned potential's quench.", "known_error": "It was 4% from the measured density (root mean square) in 45 oxide glasses and dense films.", "caution": "Some of these results are doubtful; see the notes after them.", "g_per_cm3": 2.56, "notes_on_the_results": {"caution": ["In this cell, 9.1% of the volume lies over 2.2 Å from any atom, where another cell of this glass has 1%. Such holes can put the density, the conductivity and the dielectric constants far under a dense film's."]}}, "thermal_conductivity": {"method": "Calculated by the harmonic theory of Allen and Feldman, in r²SCAN+rVV10 without spin, by our plane-wave PAW DFT code. That relaxed the cell's atoms again at its volume, to 0.003 eV/Å, and found its force constants by perturbation theory, at 500 eV and Γ. They were interpolated to 4×4×4 wavevectors, with the long-ranged forces of the Born charges. A mode's diffusivity sums its couplings to the others by the heat flux, and we gave that sum's delta function a Gaussian's standard deviation of 1.5 meV, which is four spacings of the lower half of the modes. The modes have Bose–Einstein statistics, and the structure is frozen at every temperature. Anharmonicity, the long free paths of sound waves, any electrons' heat and a film's interfaces are left out.", "known_error": "It usually reads low, and it failed its check on films. For about 55 bulk oxide glasses at room temperature, it gave a median 0.8 of the measured value, and 0.65 to 1.1 for eight in ten. About a quarter of those were measured as diffusivities, which we multiplied by our own heat capacities. For 19 oxide and nitride films the median was 0.8 too, but that range was 0.5 to 1.6, and it predicted the changes between one laboratory's films no better than assuming none. In–Zn and In–Ga–Zn oxides read 0.45 to 0.75, and no oxide of Hf or Zr could be checked. Other temperatures are nearly unchecked, and the cold values can be much lower still, as Si₃N₄'s was at 100 K.", "at_300_k_w_per_m_k": 0.51, "along_x_y_and_z_at_300_k_w_per_m_k": [0.607, 0.529, 0.394], "by_temperature_w_per_m_k": {"100 K": 0.316, "150 K": 0.398, "200 K": 0.448, "250 K": 0.484, "300 K": 0.51, "400 K": 0.547, "500 K": 0.571, "600 K": 0.588}}, "dielectric_response": {"method": "Perturbation theory in r²SCAN+rVV10 by our DFT code, on a shifted 2×2×2 mesh, with the ions' part from the harmonic modes at Γ. One soft mode can dominate that part in a cell.", "known_error": "These weren't themselves checked against measurements. In 356 oxide cells both constants were a median 2% above those of a method in VASP, whose static constant erred by about 25% against measured oxides. That one was 1.6 to 1.8 times too high for five of nine films with much La or Zr, and only 0.4 to 0.6 of the four highest measured constants, those of Nb₂O₅, SrTa₂O₆, LaLuO₃ and a bismuth borate.", "electronic_dielectric_constant": 2.24, "static_dielectric_constant": 4.5, "mean_born_charges_e": {"B": 2.15, "Ge": 3.28, "O": -1.54, "P": 3.34, "Si": 3.32}}, "notes_on_the_results": {"caution": ["In this cell, as last relaxed in r²SCAN+rVV10 by our DFT code, boron has only two neighbours within 2 Å at 1 of 8 sites. The learned potential's fast quench often leaves such atoms, which a real glass needn't have. In r²SCAN+rVV10, cells with them typically have a harmonic mode at 1,800 to 2,100 cm⁻¹, which cells without them lack."]}, "run_times": ["r²SCAN+rVV10 relaxation, perturbation theory with a field and Allen–Feldman sums in our DFT code (101 atoms): 876 s on 16 vCPUs (AMD EPYC)."]}